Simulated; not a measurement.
{"formula": "C12H11NO3", "space_group": "P-1", "property": "refractive index and optical absorption", "method": {"name": "r²SCAN+rVV10 by independent particles, moved to HSE06's gap, without excitons, local fields, phonons or spin–orbit coupling", "program": "dft", "known_error": "In our tests on three crystals of molecules or rare-gas atoms the refractive index was 6 to 9% too high, partly because their relaxed cells are denser than the measured ones."}, "notes": ["Local fields, which are strong in a molecule or a molecular ion, would lower the index most along its bonds, and can halve the birefringence, though they hardly changed a carbonate's.", "The onsets rest on HSE06's gap, which is too narrow in such crystals, and leave out excitons, which lower a real edge and so take back much of that error, or reverse it. In our two tests, that gap lay 0.3 and 0.4 eV above the measured edge of absorption.", "The remaining notes are on the crystal's structure and ground state.", "In a crystal of molecules, the gap in r²SCAN+rVV10 was typically 35 to 45% narrower than by G₀W₀ in our tests."], "caution": "The crystal's structure or ground state is in some doubt; see the notes after the results.", "values": {"refractive_index_at_long_wavelengths": 1.76, "electronic_permittivity": 3.11, "refractive_index_at_589_nm": 1.81, "refractive_index_at_589_nm_by_polarisation": {"at 21° from a": 1.63, "at 43° from c": 1.86, "at 49° from c": 1.91}, "birefringence_at_long_wavelengths": 0.254, "birefringence_at_589_nm": 0.282, "abbe_number": 24, "onset_of_direct_absorption_at_1_per_μm_eV": 4.39, "onset_above_band_gap_eV": 0.16, "onset_of_direct_absorption_at_10_per_μm_eV": 4.9, "direct_absorption_at_589_nm_per_μm": 0, "efficiency_of_an_ideal_solar_cell_0.5_μm_thick_by_direct_absorption_percent": 0.0}, "structure": {"cell": {"a": 3.877, "b": 10.827, "c": 11.909, "alpha": 105.19, "beta": 87.94, "gamma": 95.24}, "sites": [["C", "2i", -0.0087, 0.2677, 0.4867], ["C", "2i", 0.0587, 0.9437, 0.6474], ["C", "2i", 0.1292, 0.862, 0.5395], ["C", "2i", 0.134, 0.1081, 0.273], ["C", "2i", 0.1886, 0.3451, 0.0471], ["C", "2i", 0.1865, 0.3191, 0.4066], ["C", "2i", 0.2562, 0.2374, 0.299], ["C", "2i", 0.2541, 0.0443, 0.155], ["C", "2i", 0.3616, 0.3667, 0.1461], ["C", "2i", 0.4671, 0.2613, 0.1962], ["C", "2i", 0.4905, 0.4973, 0.2132], ["C", "2i", 0.5418, 0.7182, 0.2277], ["H", "2i", 0.0623, 0.6694, 0.4287], ["H", "2i", 0.1058, 0.2486, -0.0027], ["H", "2i", 0.1494, 0.0447, 0.6694], ["H", "2i", 0.1302, 0.4243, 0.0134], ["H", "2i", 0.2804, 0.8994, 0.4754], ["H", "2i", 0.2815, 0.4196, 0.4286], ["H", "2i", 0.1777, 0.2764, 0.7847], ["H", "2i", 0.2641, 0.7121, 0.7759], ["H", "2i", 0.4283, 0.7835, 0.1868], ["H", "2i", 0.4822, 0.7396, 0.3206], ["H", "2i", 0.436, 0.884, 0.9652], ["O", "2i", 0.2043, 0.9291, 0.1031], ["O", "2i", 0.3269, 0.483, 0.702], ["O", "2i", 0.3943, 0.5914, 0.1701], ["N", "2i", 0.4367, 0.1359, 0.114]], "relaxed_in": "r²SCAN+rVV10", "starting_structure": "a measured one from the Crystallography Open Database"}, "ground_state": {"method": "r²SCAN+rVV10", "program": "dft", "energy_above_hull_meV_per_atom": 204, "magnetic_order": "none"}, "notes_on_the_results": {"notes": ["Every transition is moved up by 0.87 eV, which makes the least direct gap 4.37 eV, as in HSE06. The band gap in HSE06 is 4.23 eV, and without phonons nothing is absorbed between the two.", "The transition across r²SCAN+rVV10's least direct gap, at Γ, is forbidden or nearly so: its Kane energy 2|p|²/m is under 0.01 eV. The first transition at that point whose mean Kane energy is 1 eV or more lies 0.54 eV higher.", "Some polarisation reaches 1 per μm at 4.37 eV, and at 4.82 eV all of them do, a spread of 0.45 eV. The first polarisation lies at 31° from a and the last at 40° from b, 66° apart.", "Up to 11 eV, the mean ε₂, smoothed by 0.1 eV, has peaks of 4.7 at 5.5 eV, 4.2 at 6.2 eV and 1.6 at 7.9 eV.", "The remaining notes are on the crystal's structure and ground state.", "Its volume ends 9% smaller and its cell's a ends 7% shorter than in the measured structure from which it began. The calculation leaves out thermal and zero-point expansion."]}, "run_times": {"this_property": ["HSE06 single point with band energies (54 atoms, 20 k-points, bands at 6 k-points): 24 s on 32 vCPUs (AMD EPYC).", "r²SCAN+rVV10 single point with independent-particle optics (54 atoms, 40 k-points, 20-point k-mesh for the optics, 205 bands, k·p interpolation between the k-points): 50 s on 16 vCPUs (Intel Xeon).", "r²SCAN+rVV10 single point with independent-particle optics (54 atoms, 40 k-points, 1 k-point for the optics, 74 empty bands): 21 s on 16 vCPUs (AMD EPYC).", "Together these used 32 vCPU-minutes."]}}